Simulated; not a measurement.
{"material": "amorphous Al₀.₈Ge₀.₂O₁.₁₆N₀.₂₉ on GaN", "family": "amorphous insulators on GaN and silicon carbide", "design": {"channel": "GaN", "host": "Al", "guest": "Ge", "share": 0.2, "nitrogen": 0.2}, "what": "one periodic stack of amorphous Al₀.₈Ge₀.₂O₁.₁₆N₀.₂₉ and GaN(0001), with two interfaces", "formula": "Al44Ga120Ge11H18N138O70", "method": "Quenched from the melt with the learned potential PET-MAD, and partly relaxed in r²SCAN with the channel's inner planes held. The barriers use this stack's line-up, HSE06 edges for the channel, and dielectric-dependent PBE0 edges for the vibrating glass. The channel is two mirrored halves, whose backs are capped with hydrogen and face each other across a gap.", "check_against_measurements": {"summary": "Barriers for holes were compared with 18 photoemission values from three groups, mostly of simple oxides on GaN. A change of insulator within one group's values was 0.63 eV off, against 1.03 eV for predicting no change, but among the metal oxides alone it was hardly better than predicting no change. Barriers for electrons failed the same check (1.6 eV off, no better than no change), and oxynitrides, the interface's own dipole and the other properties are unchecked.", "properties": {"barrier for holes": {"bar": "missed, with an error in a change of 0.63 eV, where 0.5 was allowed and predicting no change gives 1.03", "least_change_taken_as_resolved": "0.65 eV"}}, "failed": {"barrier for electrons": "an error in a change of 1.63 eV, against a bar of 0.50 and 1.60 for predicting no change"}}, "known_limit": "Against 12 measured cases on GaN and SiC, ten of this method's conduction edges were within about 0.8 eV, as often high as low. MgO's was about 3 eV too low, and that of an oxide of Al and Ti 1.5 eV too high. So a change in the barrier for electrons between insulators was no better than predicting none.", "caveats": ["By our own rule, a cell is partly crystallised if its cations' strongest Bragg peak is over half a perfect crystal's. Glassy ones have 0.15 to 0.4 of it, and some lie between.", "The hybrid's gaps of these glasses can miss those of real films by about 2 eV either way. Silica's is 9.9 eV against a measured 8.9 (Afanas'ev and Stesmans, 2000), and MgO's barriers on GaN are 2.3 eV for holes and 0.1 for electrons, against a measured 1.2 and 2.8 (Supardan and colleagues, 2019)."], "against_photoemission": "This very pair wasn't compared. In the check's Al₂O₃ on GaN, the insulator's conduction edge over the channel's valence edge is 0.13 eV above the median of 3 series of measurements (whose values span 0.8 eV), and the barrier for holes is within 0.1 eV of the median of 2 series of measurements (whose values span 0.8 eV). Nitrogen moves the valence edge, and this design may miss by another amount.", "quench_ps": 13.8, "partly_crystallised": false, "strongest_bragg_peak_of_the_cations": 0.225, "barriers_ev": {"electrons": 2.347, "holes": 0.097}, "r2scan_gap_at_one_k_point_ev": 0.79, "largest_force_left_ev_angstrom": 0.028, "structure_from_learned_potential": {"lattice_angstrom": [[9.567, 5.524, 0.0], [-9.567, 5.524, 0.0], [0.0, 0.0, 47.353]], "sites_fractional": [["Ga", 0.005, 0.5036, 0.5932], ["Ga", 0.1762, 0.8336, 0.5926], ["Ga", 0.998, 0.9921, 0.5933], ["Ga", 0.1597, 0.3274, 0.5915], ["Ga", 0.3374, 0.6643, 0.5902], ["Ga", 0.3318, 0.1668, 0.5914], ["Ga", 0.5009, 0.499, 0.5907], ["Ga", 0.6674, 0.8344, 0.5924], ["Ga", 0.507, 0.0072, 0.5924], ["Ga", 0.6701, 0.3367, 0.5905], ["Ga", 0.8369, 0.6669, 0.5915], ["Ga", 0.8313, 0.1682, 0.5935], ["N", 0.1731, 0.6698, 0.578], ["N", 0.3377, 0.0027, 0.5792], ["N", 0.1627, 0.161, 0.579], ["N", 0.3319, 0.4937, 0.5787], ["N", 0.5018, 0.8371, 0.5791], ["N", 0.4978, 0.3319, 0.5784], ["N", 0.6685, 0.6669, 0.5788], ["N", 0.8356, 0.0001, 0.58], ["N", 0.668, 0.1695, 0.5779], ["N", 0.8384, 0.5033, 0.5783], ["N", 0.0061, 0.8312, 0.5798], ["N", 0.9981, 0.3325, 0.5782], ["Ga", 0.1666, 0.6666, 0.5373], ["Ga", 0.3341, 0.0, 0.5377], ["Ga", 0.1658, 0.1658, 0.5376], ["Ga", 0.3326, 0.4986, 0.5372], ["Ga", 0.5003, 0.8343, 0.5376], ["Ga", 0.4997, 0.3329, 0.5372], ["Ga", 0.6671, 0.6669, 0.5374], ["Ga", 0.8342, 0.0009, 0.5382], ["Ga", 0.6671, 0.1668, 0.5372], ["Ga", 0.8349, 0.5006, 0.5374], ["Ga", 0.0012, 0.8332, 0.5378], ["Ga", 0.9992, 0.3333, 0.5377], ["N", 0.0, 0.5, 0.5242], ["N", 0.1667, 0.8333, 0.5242], ["N", 0.0, 0.0, 0.5242], ["N", 0.1667, 0.3333, 0.5242], ["N", 0.3333, 0.6667, 0.5242], ["N", 0.3333, 0.1667, 0.5242], ["N", 0.5, 0.5, 0.5242], ["N", 0.6667, 0.8333, 0.5242], ["N", 0.5, 0.0, 0.5242], ["N", 0.6667, 0.3333, 0.5242], ["N", 0.8333, 0.6667, 0.5242], ["N", 0.8333, 0.1667, 0.5242], ["Ga", 0.0, 0.5, 0.4828], ["Ga", 0.1667, 0.8333, 0.4828], ["Ga", 0.0, 0.0, 0.4828], ["Ga", 0.1667, 0.3333, 0.4828], ["Ga", 0.3333, 0.6667, 0.4828], ["Ga", 0.3333, 0.1667, 0.4828], ["Ga", 0.5, 0.5, 0.4828], ["Ga", 0.6667, 0.8333, 0.4828], ["Ga", 0.5, 0.0, 0.4828], ["Ga", 0.6667, 0.3333, 0.4828], ["Ga", 0.8333, 0.6667, 0.4828], ["Ga", 0.8333, 0.1667, 0.4828], ["N", 0.1667, 0.6667, 0.4693], ["N", 0.3333, 1.0, 0.4693], ["N", 0.1667, 0.1667, 0.4693], ["N", 0.3333, 0.5, 0.4693], ["N", 0.5, 0.8333, 0.4693], ["N", 0.5, 0.3333, 0.4693], ["N", 0.6667, 0.6667, 0.4693], ["N", 0.8333, 1.0, 0.4693], ["N", 0.6667, 0.1667, 0.4693], ["N", 0.8333, 0.5, 0.4693], ["N", 0.0, 0.8333, 0.4693], ["N", 1.0, 0.3333, 0.4693], ["Ga", 0.1667, 0.6667, 0.428], ["Ga", 0.3333, 1.0, 0.428], ["Ga", 0.1667, 0.1667, 0.428], ["Ga", 0.3333, 0.5, 0.428], ["Ga", 0.5, 0.8333, 0.428], ["Ga", 0.5, 0.3333, 0.428], ["Ga", 0.6667, 0.6667, 0.428], ["Ga", 0.8333, 1.0, 0.428], ["Ga", 0.6667, 0.1667, 0.428], ["Ga", 0.8333, 0.5, 0.428], ["Ga", 0.0, 0.8333, 0.428], ["Ga", 1.0, 0.3333, 0.428], ["N", 0.0, 0.5, 0.4145], ["N", 0.1667, 0.8333, 0.4145], ["N", 0.0, 0.0, 0.4145], ["N", 0.1667, 0.3333, 0.4145], ["N", 0.3333, 0.6667, 0.4145], ["N", 0.3333, 0.1667, 0.4145], ["N", 0.5, 0.5, 0.4145], ["N", 0.6667, 0.8333, 0.4145], ["N", 0.5, 0.0, 0.4145], ["N", 0.6667, 0.3333, 0.4145], ["N", 0.8333, 0.6667, 0.4145], ["N", 0.8333, 0.1667, 0.4145], ["Ga", 0.0, 0.5, 0.3731], ["Ga", 0.1667, 0.8333, 0.3731], ["Ga", 0.0, 0.0, 0.3731], ["Ga", 0.1667, 0.3333, 0.3731], ["Ga", 0.3333, 0.6667, 0.3731], ["Ga", 0.3333, 0.1667, 0.3731], ["Ga", 0.5, 0.5, 0.3731], ["Ga", 0.6667, 0.8333, 0.3731], ["Ga", 0.5, 0.0, 0.3731], ["Ga", 0.6667, 0.3333, 0.3731], ["Ga", 0.8333, 0.6667, 0.3731], ["Ga", 0.8333, 0.1667, 0.3731], ["N", 0.1667, 0.6667, 0.3596], ["N", 0.3333, 1.0, 0.3596], ["N", 0.1667, 0.1667, 0.3596], ["N", 0.3333, 0.5, 0.3596], ["N", 0.5, 0.8333, 0.3596], ["N", 0.5, 0.3333, 0.3596], ["N", 0.6667, 0.6667, 0.3596], ["N", 0.8333, 1.0, 0.3596], ["N", 0.6667, 0.1667, 0.3596], ["N", 0.8333, 0.5, 0.3596], ["N", 0.0, 0.8333, 0.3596], ["N", 1.0, 0.3333, 0.3596], ["H", 0.3333, 1.0, 0.3381], ["H", 0.1667, 0.1667, 0.3381], ["H", 0.3333, 0.5, 0.3381], ["H", 0.5, 0.8333, 0.3381], ["H", 0.6667, 0.6667, 0.3381], ["H", 0.6667, 0.1667, 0.3381], ["H", 0.8333, 0.5, 0.3381], ["H", 0.0, 0.8333, 0.3381], ["H", 1.0, 0.3333, 0.3381], ["Ga", 0.0038, 0.5116, 0.0013], ["Ga", 0.1675, 0.8396, 0.0012], ["Ga", 0.9999, 0.0105, 0.998], ["Ga", 0.1694, 0.3389, 0.0016], ["Ga", 0.3362, 0.6669, 0.001], ["Ga", 0.3412, 0.1684, 0.9979], ["Ga", 0.5055, 0.4991, 0.0001], ["Ga", 0.6679, 0.8379, 0.0011], ["Ga", 0.5001, 0.0003, 0.9985], ["Ga", 0.6717, 0.3393, 0.0011], ["Ga", 0.8355, 0.6742, 0.0024], ["Ga", 0.836, 0.1761, 0.9989], ["N", 0.172, 0.6726, 0.0136], ["N", 0.3361, 0.0035, 0.0131], ["N", 0.1746, 0.1716, 0.012], ["N", 0.3397, 0.5019, 0.0135], ["N", 0.5003, 0.8351, 0.0138], ["N", 0.5023, 0.3333, 0.0136], ["N", 0.6672, 0.67, 0.0139], ["N", 0.8313, 0.007, 0.0133], ["N", 0.667, 0.1691, 0.0125], ["N", 0.8359, 0.5071, 0.0146], ["N", 0.0004, 0.8434, 0.0137], ["N", 0.0016, 0.3413, 0.0139], ["Ga", 0.1675, 0.6675, 0.0552], ["Ga", 0.3344, 0.0012, 0.0546], ["Ga", 0.1682, 0.1665, 0.0541], ["Ga", 0.3345, 0.5002, 0.0551], ["Ga", 0.5002, 0.8341, 0.0549], ["Ga", 0.4997, 0.3327, 0.0549], ["Ga", 0.6664, 0.6669, 0.0552], ["Ga", 0.8334, 0.0011, 0.0546], ["Ga", 0.6668, 0.1663, 0.0543], ["Ga", 0.8335, 0.5006, 0.0556], ["Ga", 0.0001, 0.8354, 0.0549], ["Ga", 0.9996, 0.3338, 0.0551], ["N", 0.0, 0.5, 0.0684], ["N", 0.1667, 0.8333, 0.0684], ["N", 0.0, 0.0, 0.0684], ["N", 0.1667, 0.3333, 0.0684], ["N", 0.3333, 0.6667, 0.0684], ["N", 0.3333, 0.1667, 0.0684], ["N", 0.5, 0.5, 0.0684], ["N", 0.6667, 0.8333, 0.0684], ["N", 0.5, 0.0, 0.0684], ["N", 0.6667, 0.3333, 0.0684], ["N", 0.8333, 0.6667, 0.0684], ["N", 0.8333, 0.1667, 0.0684], ["Ga", 0.0, 0.5, 0.1097], ["Ga", 0.1667, 0.8333, 0.1097], ["Ga", 0.0, 0.0, 0.1097], ["Ga", 0.1667, 0.3333, 0.1097], ["Ga", 0.3333, 0.6667, 0.1097], ["Ga", 0.3333, 0.1667, 0.1097], ["Ga", 0.5, 0.5, 0.1097], ["Ga", 0.6667, 0.8333, 0.1097], ["Ga", 0.5, 0.0, 0.1097], ["Ga", 0.6667, 0.3333, 0.1097], ["Ga", 0.8333, 0.6667, 0.1097], ["Ga", 0.8333, 0.1667, 0.1097], ["N", 0.1667, 0.6667, 0.1232], ["N", 0.3333, 1.0, 0.1232], ["N", 0.1667, 0.1667, 0.1232], ["N", 0.3333, 0.5, 0.1232], ["N", 0.5, 0.8333, 0.1232], ["N", 0.5, 0.3333, 0.1232], ["N", 0.6667, 0.6667, 0.1232], ["N", 0.8333, 1.0, 0.1232], ["N", 0.6667, 0.1667, 0.1232], ["N", 0.8333, 0.5, 0.1232], ["N", 0.0, 0.8333, 0.1232], ["N", 1.0, 0.3333, 0.1232], ["Ga", 0.1667, 0.6667, 0.1645], ["Ga", 0.3333, 1.0, 0.1645], ["Ga", 0.1667, 0.1667, 0.1645], ["Ga", 0.3333, 0.5, 0.1645], ["Ga", 0.5, 0.8333, 0.1645], ["Ga", 0.5, 0.3333, 0.1645], ["Ga", 0.6667, 0.6667, 0.1645], ["Ga", 0.8333, 1.0, 0.1645], ["Ga", 0.6667, 0.1667, 0.1645], ["Ga", 0.8333, 0.5, 0.1645], ["Ga", 0.0, 0.8333, 0.1645], ["Ga", 1.0, 0.3333, 0.1645], ["N", 0.0, 0.5, 0.1781], ["N", 0.1667, 0.8333, 0.1781], ["N", 0.0, 0.0, 0.1781], ["N", 0.1667, 0.3333, 0.1781], ["N", 0.3333, 0.6667, 0.1781], ["N", 0.3333, 0.1667, 0.1781], ["N", 0.5, 0.5, 0.1781], ["N", 0.6667, 0.8333, 0.1781], ["N", 0.5, 0.0, 0.1781], ["N", 0.6667, 0.3333, 0.1781], ["N", 0.8333, 0.6667, 0.1781], ["N", 0.8333, 0.1667, 0.1781], ["Ga", 0.0, 0.5, 0.2194], ["Ga", 0.1667, 0.8333, 0.2194], ["Ga", 0.0, 0.0, 0.2194], ["Ga", 0.1667, 0.3333, 0.2194], ["Ga", 0.3333, 0.6667, 0.2194], ["Ga", 0.3333, 0.1667, 0.2194], ["Ga", 0.5, 0.5, 0.2194], ["Ga", 0.6667, 0.8333, 0.2194], ["Ga", 0.5, 0.0, 0.2194], ["Ga", 0.6667, 0.3333, 0.2194], ["Ga", 0.8333, 0.6667, 0.2194], ["Ga", 0.8333, 0.1667, 0.2194], ["N", 0.1667, 0.6667, 0.2329], ["N", 0.3333, 1.0, 0.2329], ["N", 0.1667, 0.1667, 0.2329], ["N", 0.3333, 0.5, 0.2329], ["N", 0.5, 0.8333, 0.2329], ["N", 0.5, 0.3333, 0.2329], ["N", 0.6667, 0.6667, 0.2329], ["N", 0.8333, 1.0, 0.2329], ["N", 0.6667, 0.1667, 0.2329], ["N", 0.8333, 0.5, 0.2329], ["N", 0.0, 0.8333, 0.2329], ["N", 1.0, 0.3333, 0.2329], ["H", 0.3333, 1.0, 0.2544], ["H", 0.1667, 0.1667, 0.2544], ["H", 0.3333, 0.5, 0.2544], ["H", 0.5, 0.8333, 0.2544], ["H", 0.6667, 0.6667, 0.2544], ["H", 0.6667, 0.1667, 0.2544], ["H", 0.8333, 0.5, 0.2544], ["H", 0.0, 0.8333, 0.2544], ["H", 1.0, 0.3333, 0.2544], ["Al", 0.9968, 0.7318, 0.724], ["Al", 0.5526, 0.1544, 0.8311], ["O", 0.8351, 0.6927, 0.9615], ["O", 0.371, 0.7026, 0.734], ["Al", 0.6684, 0.6638, 0.9479], ["Al", 0.2012, 0.6632, 0.6441], ["O", 0.9159, 0.9664, 0.8305], ["O", 0.2749, 0.7858, 0.7834], ["O", 0.7715, 0.7901, 0.7699], ["Al", 0.091, 0.0799, 0.719], ["O", 0.3457, 0.4264, 0.9221], ["Ge", 0.8899, 0.2183, 0.7455], ["O", 0.3875, 0.3234, 0.7749], ["O", 0.3927, 0.4878, 0.7276], ["O", 0.0597, 0.2736, 0.801], ["O", 0.2987, 0.1379, 0.631], ["Al", 0.2709, 0.7442, 0.8999], ["Al", 0.9569, 0.6065, 0.8835], ["Ge", 0.1101, 0.2994, 0.6935], ["O", 0.8247, 0.6718, 0.6322], ["O", 0.6419, 0.8162, 0.63], ["O", 0.6855, 0.2622, 0.6791], ["O", 0.3025, 0.9234, 0.9107], ["Al", 0.7463, 0.932, 0.8421], ["Al", 0.4791, 0.6282, 0.8306], ["O", 0.6501, 0.9936, 0.6763], ["Al", 0.5372, 0.3182, 0.7904], ["Al", 0.3631, 0.3026, 0.8421], ["O", 0.2684, 0.1509, 0.7299], ["O", 0.9839, 0.5465, 0.9613], ["O", 0.1146, 0.8467, 0.8172], ["O", 0.5193, 0.0589, 0.6321], ["O", 0.5622, 0.1986, 0.9181], ["Al", 0.0692, 0.4275, 0.7865], ["Al", 0.9275, 0.0904, 0.8012], ["Ge", 0.602, 0.084, 0.7637], ["Ge", 0.4311, 0.0511, 0.9359], ["O", 0.1516, 0.3595, 0.9632], ["N", 0.5842, 0.1804, 0.7915], ["Ge", 0.0281, 0.397, 0.8958], ["O", 0.6358, 0.7973, 0.9617], ["Al", 0.214, 0.8289, 0.6906], ["Al", 0.692, 0.3397, 0.8887], ["Ge", 0.4092, 0.1239, 0.7135], ["Al", 0.9282, 0.8165, 0.6582], ["O", 0.8018, 0.5196, 0.8628], ["O", 0.8259, 0.0924, 0.7721], ["O", 0.0155, 0.9677, 0.6333], ["O", 0.6012, 0.4254, 0.9065], ["Al", 0.847, 0.5144, 0.7608], ["O", 0.9784, 0.0564, 0.9626], ["O", 0.0312, 0.777, 0.6829], ["Al", 0.2565, 0.4972, 0.9398], ["Al", 0.4344, 0.8389, 0.8091], ["O", 0.0353, 0.014, 0.7857], ["O", 0.0622, 0.5571, 0.808], ["O", 0.1818, 0.5622, 0.9136], ["Al", 0.5783, 0.7648, 0.8898], ["Ge", 0.6844, 0.1431, 0.6555], ["O", 0.997, 0.9021, 0.7293], ["O", 0.4403, 0.0188, 0.7388], ["N", 0.8798, 0.4242, 0.9076], ["Al", 0.4906, 0.8096, 0.9471], ["O", 0.1862, 0.7936, 0.7266], ["N", 0.4864, 0.9625, 0.9594], ["O", 0.126, 0.2833, 0.6304], ["O", 0.4042, 0.1797, 0.9585], ["N", 0.9777, 0.7042, 0.7648], ["Al", 0.948, 0.8607, 0.7657], ["Al", 0.3865, 0.5817, 0.7571], ["O", 0.349, 0.6502, 0.9612], ["O", 0.8111, 0.8464, 0.6771], ["O", 0.2327, 0.4664, 0.7743], ["O", 0.8434, 0.5324, 0.7229], ["Al", 0.3983, 0.3356, 0.737], ["O", 0.5042, 0.6289, 0.7841], ["O", 0.3289, 0.666, 0.8273], ["Al", 0.0034, 0.2054, 0.9465], ["N", 0.1605, 0.7056, 0.867], ["O", 0.4486, 0.7866, 0.91], ["N", 0.3375, 0.0119, 0.6833], ["O", 0.5511, 0.4924, 0.9617], ["O", 0.5122, 0.5078, 0.632], ["Ge", 0.6665, 0.8522, 0.6657], ["N", 0.1262, 0.1529, 0.6825], ["Al", 0.156, 0.5738, 0.841], ["O", 0.7172, 0.9116, 0.8777], ["O", 0.6987, 0.3614, 0.9617], ["Ge", 0.9965, 0.7112, 0.9459], ["Al", 0.3528, 0.0214, 0.6458], ["Al", 0.2298, 0.8752, 0.8463], ["Al", 0.6963, 0.3966, 0.7016], ["Al", 0.343, 0.8366, 0.7492], ["N", 0.0424, 0.5175, 0.6313], ["O", 0.1439, 0.8393, 0.963], ["O", 0.5105, 0.6946, 0.678], ["N", 0.8286, 0.1936, 0.6322], ["O", 0.4756, 0.6098, 0.8701], ["N", 0.0559, 0.2647, 0.9103], ["N", 0.5322, 0.304, 0.7217], ["O", 0.933, 0.3945, 0.7622], ["Al", 0.247, 0.3272, 0.7971], ["Al", 0.9942, 0.3442, 0.6437], ["O", 0.2219, 0.1746, 0.822], ["N", 0.0421, 0.224, 0.7292], ["N", 0.6832, 0.224, 0.86], ["O", 0.719, 0.1745, 0.7346], ["O", 0.6799, 0.5191, 0.6799], ["Al", 0.6881, 0.4932, 0.8337], ["Al", 0.8484, 0.2514, 0.8485], ["O", 0.2584, 0.7011, 0.6799], ["O", 0.4067, 0.9642, 0.8328], ["N", 0.7019, 0.4892, 0.7851], ["O", 0.1626, 0.9717, 0.8629], ["O", 0.2322, 0.8396, 0.6321], ["Al", 0.1454, 0.141, 0.6456], ["Al", 0.4114, 0.5647, 0.6516], ["Al", 0.3573, 0.6234, 0.7009], ["O", 0.3387, 0.6399, 0.6294], ["O", 0.8117, 0.1099, 0.8277], ["Al", 0.5514, 0.3398, 0.9413], ["O", 0.1833, 0.0963, 0.9158], ["N", 0.5254, 0.3142, 0.8307], ["O", 0.6636, 0.368, 0.6281], ["O", 0.2795, 0.4678, 0.6785], ["Al", 0.2201, 0.258, 0.9045], ["O", 0.3502, 0.3218, 0.8779], ["O", 0.5177, 0.9056, 0.7733], ["Al", 0.0859, 0.9942, 0.8239], ["Al", 0.1007, 0.7238, 0.7918], ["Ge", 0.6734, 0.5099, 0.6446], ["O", 0.9967, 0.3481, 0.6803], ["Al", 0.1474, 0.9427, 0.9001], ["O", 0.8677, 0.2392, 0.9595], ["Al", 0.8518, 0.3821, 0.9458], ["Ge", 0.6719, 0.6448, 0.7903], ["N", 0.0236, 0.4045, 0.8577], ["N", 0.0095, 0.751, 0.9094], ["Al", 0.4839, 0.4908, 0.8957], ["N", 0.6592, 0.6381, 0.8281], ["O", 0.3505, 0.4387, 0.8251], ["O", 0.6121, 0.6624, 0.9141], ["O", 0.579, 0.8331, 0.8259]]}, "structure_after_r2scan": {"lattice_angstrom": [[9.567, 5.524, 0.0], [-9.567, 5.524, 0.0], [0.0, 0.0, 47.353]], "sites_fractional": [["Ga", 0.005, 0.5021, 0.5935], ["Ga", 0.1754, 0.8319, 0.593], ["Ga", 0.9976, 0.9905, 0.5937], ["Ga", 0.1586, 0.3254, 0.592], ["Ga", 0.3369, 0.6636, 0.5908], ["Ga", 0.3312, 0.1653, 0.592], ["Ga", 0.4999, 0.4979, 0.5913], ["Ga", 0.6669, 0.833, 0.5931], ["Ga", 0.5059, 0.006, 0.5929], ["Ga", 0.6694, 0.3357, 0.5909], ["Ga", 0.836, 0.6655, 0.5922], ["Ga", 0.8302, 0.1668, 0.5939], ["N", 0.1731, 0.6687, 0.5781], ["N", 0.3368, 0.0014, 0.5793], ["N", 0.1624, 0.1596, 0.5791], ["N", 0.3311, 0.4927, 0.579], ["N", 0.5017, 0.8364, 0.5794], ["N", 0.4969, 0.331, 0.5786], ["N", 0.6678, 0.6656, 0.5791], ["N", 0.8352, 0.9985, 0.5803], ["N", 0.6668, 0.1684, 0.5781], ["N", 0.8377, 0.5023, 0.5785], ["N", 0.005, 0.8295, 0.5799], ["N", 0.9975, 0.3308, 0.5783], ["Ga", 0.1668, 0.6667, 0.5376], ["Ga", 0.334, 1.0, 0.5379], ["Ga", 0.1657, 0.1656, 0.5379], ["Ga", 0.3325, 0.4984, 0.5375], ["Ga", 0.5004, 0.8345, 0.5379], ["Ga", 0.4993, 0.3327, 0.5375], ["Ga", 0.6671, 0.6669, 0.5378], ["Ga", 0.834, 0.0006, 0.5385], ["Ga", 0.667, 0.1668, 0.5375], ["Ga", 0.8348, 0.5006, 0.5377], ["Ga", 0.001, 0.8329, 0.5381], ["Ga", 0.9992, 0.3331, 0.5379], ["N", 0.0, 0.5, 0.5242], ["N", 0.1667, 0.8333, 0.5242], ["N", 0.0, 0.0, 0.5242], ["N", 0.1667, 0.3333, 0.5242], ["N", 0.3333, 0.6667, 0.5242], ["N", 0.3333, 0.1667, 0.5242], ["N", 0.5, 0.5, 0.5242], ["N", 0.6667, 0.8333, 0.5242], ["N", 0.5, 0.0, 0.5242], ["N", 0.6667, 0.3333, 0.5242], ["N", 0.8333, 0.6667, 0.5242], ["N", 0.8333, 0.1667, 0.5242], ["Ga", 0.0, 0.5, 0.4828], ["Ga", 0.1667, 0.8333, 0.4828], ["Ga", 0.0, 0.0, 0.4828], ["Ga", 0.1667, 0.3333, 0.4828], ["Ga", 0.3333, 0.6667, 0.4828], ["Ga", 0.3333, 0.1667, 0.4828], ["Ga", 0.5, 0.5, 0.4828], ["Ga", 0.6667, 0.8333, 0.4828], ["Ga", 0.5, 0.0, 0.4828], ["Ga", 0.6667, 0.3333, 0.4828], ["Ga", 0.8333, 0.6667, 0.4828], ["Ga", 0.8333, 0.1667, 0.4828], ["N", 0.1667, 0.6667, 0.4693], ["N", 0.3333, 1.0, 0.4693], ["N", 0.1667, 0.1667, 0.4693], ["N", 0.3333, 0.5, 0.4693], ["N", 0.5, 0.8333, 0.4693], ["N", 0.5, 0.3333, 0.4693], ["N", 0.6667, 0.6667, 0.4693], ["N", 0.8333, 1.0, 0.4693], ["N", 0.6667, 0.1667, 0.4693], ["N", 0.8333, 0.5, 0.4693], ["N", 0.0, 0.8333, 0.4693], ["N", 1.0, 0.3333, 0.4693], ["Ga", 0.1667, 0.6667, 0.428], ["Ga", 0.3333, 1.0, 0.428], ["Ga", 0.1667, 0.1667, 0.428], ["Ga", 0.3333, 0.5, 0.428], ["Ga", 0.5, 0.8333, 0.428], ["Ga", 0.5, 0.3333, 0.428], ["Ga", 0.6667, 0.6667, 0.428], ["Ga", 0.8333, 1.0, 0.428], ["Ga", 0.6667, 0.1667, 0.428], ["Ga", 0.8333, 0.5, 0.428], ["Ga", 0.0, 0.8333, 0.428], ["Ga", 1.0, 0.3333, 0.428], ["N", 0.0, 0.5, 0.4145], ["N", 0.1667, 0.8333, 0.4145], ["N", 0.0, 0.0, 0.4145], ["N", 0.1667, 0.3333, 0.4145], ["N", 0.3333, 0.6667, 0.4145], ["N", 0.3333, 0.1667, 0.4145], ["N", 0.5, 0.5, 0.4145], ["N", 0.6667, 0.8333, 0.4145], ["N", 0.5, 0.0, 0.4145], ["N", 0.6667, 0.3333, 0.4145], ["N", 0.8333, 0.6667, 0.4145], ["N", 0.8333, 0.1667, 0.4145], ["Ga", 0.0, 0.5, 0.3731], ["Ga", 0.1667, 0.8333, 0.3731], ["Ga", 0.0, 0.0, 0.3731], ["Ga", 0.1667, 0.3333, 0.3731], ["Ga", 0.3333, 0.6667, 0.3731], ["Ga", 0.3333, 0.1667, 0.3731], ["Ga", 0.5, 0.5, 0.3731], ["Ga", 0.6667, 0.8333, 0.3731], ["Ga", 0.5, 0.0, 0.3731], ["Ga", 0.6667, 0.3333, 0.3731], ["Ga", 0.8333, 0.6667, 0.3731], ["Ga", 0.8333, 0.1667, 0.3731], ["N", 0.1667, 0.6667, 0.3596], ["N", 0.3333, 1.0, 0.3596], ["N", 0.1667, 0.1667, 0.3596], ["N", 0.3333, 0.5, 0.3596], ["N", 0.5, 0.8333, 0.3596], ["N", 0.5, 0.3333, 0.3596], ["N", 0.6667, 0.6667, 0.3596], ["N", 0.8333, 1.0, 0.3596], ["N", 0.6667, 0.1667, 0.3596], ["N", 0.8333, 0.5, 0.3596], ["N", 0.0, 0.8333, 0.3596], ["N", 1.0, 0.3333, 0.3596], ["H", 0.3333, 1.0, 0.3381], ["H", 0.1667, 0.1667, 0.3381], ["H", 0.3333, 0.5, 0.3381], ["H", 0.5, 0.8333, 0.3381], ["H", 0.6667, 0.6667, 0.3381], ["H", 0.6667, 0.1667, 0.3381], ["H", 0.8333, 0.5, 0.3381], ["H", 0.0, 0.8333, 0.3381], ["H", 1.0, 0.3333, 0.3381], ["Ga", 0.0002, 0.5078, 0.0007], ["Ga", 0.1645, 0.8364, 0.0011], ["Ga", 0.9972, 0.0073, 0.9982], ["Ga", 0.1663, 0.3359, 0.0017], ["Ga", 0.3332, 0.6634, 0.0007], ["Ga", 0.3376, 0.1654, 0.9982], ["Ga", 0.5026, 0.4956, 0.0], ["Ga", 0.6645, 0.8345, 0.0011], ["Ga", 0.4961, 0.9964, 0.9984], ["Ga", 0.6678, 0.336, 0.0005], ["Ga", 0.8324, 0.671, 0.0022], ["Ga", 0.833, 0.1731, 0.9987], ["N", 0.1688, 0.669, 0.0134], ["N", 0.3325, 0.0002, 0.0135], ["N", 0.1714, 0.1691, 0.0124], ["N", 0.3373, 0.4993, 0.0137], ["N", 0.4971, 0.8316, 0.0139], ["N", 0.5001, 0.3306, 0.0139], ["N", 0.6645, 0.6671, 0.014], ["N", 0.8281, 0.004, 0.0134], ["N", 0.6641, 0.1663, 0.0125], ["N", 0.8327, 0.5039, 0.0144], ["N", 0.9974, 0.8402, 0.0138], ["N", 0.9985, 0.3388, 0.014], ["Ga", 0.1671, 0.667, 0.0549], ["Ga", 0.3339, 0.0007, 0.0545], ["Ga", 0.1678, 0.1663, 0.0541], ["Ga", 0.3344, 0.5, 0.0549], ["Ga", 0.4998, 0.8337, 0.0548], ["Ga", 0.4996, 0.3324, 0.0548], ["Ga", 0.6661, 0.6667, 0.0551], ["Ga", 0.8328, 0.0009, 0.0545], ["Ga", 0.6663, 0.166, 0.0541], ["Ga", 0.833, 0.5002, 0.0553], ["Ga", 0.9997, 0.8351, 0.0548], ["Ga", 0.9991, 0.3337, 0.055], ["N", 0.0, 0.5, 0.0684], ["N", 0.1667, 0.8333, 0.0684], ["N", 0.0, 0.0, 0.0684], ["N", 0.1667, 0.3333, 0.0684], ["N", 0.3333, 0.6667, 0.0684], ["N", 0.3333, 0.1667, 0.0684], ["N", 0.5, 0.5, 0.0684], ["N", 0.6667, 0.8333, 0.0684], ["N", 0.5, 0.0, 0.0684], ["N", 0.6667, 0.3333, 0.0684], ["N", 0.8333, 0.6667, 0.0684], ["N", 0.8333, 0.1667, 0.0684], ["Ga", 0.0, 0.5, 0.1097], ["Ga", 0.1667, 0.8333, 0.1097], ["Ga", 0.0, 0.0, 0.1097], ["Ga", 0.1667, 0.3333, 0.1097], ["Ga", 0.3333, 0.6667, 0.1097], ["Ga", 0.3333, 0.1667, 0.1097], ["Ga", 0.5, 0.5, 0.1097], ["Ga", 0.6667, 0.8333, 0.1097], ["Ga", 0.5, 0.0, 0.1097], ["Ga", 0.6667, 0.3333, 0.1097], ["Ga", 0.8333, 0.6667, 0.1097], ["Ga", 0.8333, 0.1667, 0.1097], ["N", 0.1667, 0.6667, 0.1232], ["N", 0.3333, 1.0, 0.1232], ["N", 0.1667, 0.1667, 0.1232], ["N", 0.3333, 0.5, 0.1232], ["N", 0.5, 0.8333, 0.1232], ["N", 0.5, 0.3333, 0.1232], ["N", 0.6667, 0.6667, 0.1232], ["N", 0.8333, 1.0, 0.1232], ["N", 0.6667, 0.1667, 0.1232], ["N", 0.8333, 0.5, 0.1232], ["N", 0.0, 0.8333, 0.1232], ["N", 1.0, 0.3333, 0.1232], ["Ga", 0.1667, 0.6667, 0.1645], ["Ga", 0.3333, 1.0, 0.1645], ["Ga", 0.1667, 0.1667, 0.1645], ["Ga", 0.3333, 0.5, 0.1645], ["Ga", 0.5, 0.8333, 0.1645], ["Ga", 0.5, 0.3333, 0.1645], ["Ga", 0.6667, 0.6667, 0.1645], ["Ga", 0.8333, 1.0, 0.1645], ["Ga", 0.6667, 0.1667, 0.1645], ["Ga", 0.8333, 0.5, 0.1645], ["Ga", 0.0, 0.8333, 0.1645], ["Ga", 1.0, 0.3333, 0.1645], ["N", 0.0, 0.5, 0.1781], ["N", 0.1667, 0.8333, 0.1781], ["N", 0.0, 0.0, 0.1781], ["N", 0.1667, 0.3333, 0.1781], ["N", 0.3333, 0.6667, 0.1781], ["N", 0.3333, 0.1667, 0.1781], ["N", 0.5, 0.5, 0.1781], ["N", 0.6667, 0.8333, 0.1781], ["N", 0.5, 0.0, 0.1781], ["N", 0.6667, 0.3333, 0.1781], ["N", 0.8333, 0.6667, 0.1781], ["N", 0.8333, 0.1667, 0.1781], ["Ga", 0.0, 0.5, 0.2194], ["Ga", 0.1667, 0.8333, 0.2194], ["Ga", 0.0, 0.0, 0.2194], ["Ga", 0.1667, 0.3333, 0.2194], ["Ga", 0.3333, 0.6667, 0.2194], ["Ga", 0.3333, 0.1667, 0.2194], ["Ga", 0.5, 0.5, 0.2194], ["Ga", 0.6667, 0.8333, 0.2194], ["Ga", 0.5, 0.0, 0.2194], ["Ga", 0.6667, 0.3333, 0.2194], ["Ga", 0.8333, 0.6667, 0.2194], ["Ga", 0.8333, 0.1667, 0.2194], ["N", 0.1667, 0.6667, 0.2329], ["N", 0.3333, 1.0, 0.2329], ["N", 0.1667, 0.1667, 0.2329], ["N", 0.3333, 0.5, 0.2329], ["N", 0.5, 0.8333, 0.2329], ["N", 0.5, 0.3333, 0.2329], ["N", 0.6667, 0.6667, 0.2329], ["N", 0.8333, 1.0, 0.2329], ["N", 0.6667, 0.1667, 0.2329], ["N", 0.8333, 0.5, 0.2329], ["N", 0.0, 0.8333, 0.2329], ["N", 1.0, 0.3333, 0.2329], ["H", 0.3333, 1.0, 0.2544], ["H", 0.1667, 0.1667, 0.2544], ["H", 0.3333, 0.5, 0.2544], ["H", 0.5, 0.8333, 0.2544], ["H", 0.6667, 0.6667, 0.2544], ["H", 0.6667, 0.1667, 0.2544], ["H", 0.8333, 0.5, 0.2544], ["H", 0.0, 0.8333, 0.2544], ["H", 1.0, 0.3333, 0.2544], ["Al", 0.9909, 0.725, 0.7251], ["Al", 0.5483, 0.15, 0.8322], ["O", 0.829, 0.6882, 0.9618], ["O", 0.3637, 0.6953, 0.7348], ["Al", 0.6617, 0.6576, 0.9479], ["Al", 0.1987, 0.6605, 0.6448], ["O", 0.9103, 0.9561, 0.8312], ["O", 0.2674, 0.778, 0.7843], ["O", 0.7637, 0.7826, 0.7701], ["Al", 0.0843, 0.0735, 0.7198], ["O", 0.3416, 0.4175, 0.9229], ["Ge", 0.8819, 0.2095, 0.7464], ["O", 0.3818, 0.3175, 0.7756], ["O", 0.3867, 0.4822, 0.7282], ["O", 0.0533, 0.2668, 0.8017], ["O", 0.2954, 0.1342, 0.6314], ["Al", 0.265, 0.736, 0.8999], ["Al", 0.9542, 0.607, 0.8834], ["Ge", 0.1021, 0.2914, 0.6943], ["O", 0.8221, 0.6698, 0.6328], ["O", 0.6392, 0.8146, 0.6305], ["O", 0.6815, 0.26, 0.6792], ["O", 0.2888, 0.9093, 0.9118], ["Al", 0.7401, 0.9211, 0.8424], ["Al", 0.4708, 0.6211, 0.831], ["O", 0.6461, 0.9908, 0.6766], ["Al", 0.5309, 0.311, 0.7914], ["Al", 0.3568, 0.2954, 0.8425], ["O", 0.2626, 0.1452, 0.7304], ["O", 0.9758, 0.5408, 0.9613], ["O", 0.1088, 0.8398, 0.818], ["O", 0.5155, 0.0563, 0.6324], ["O", 0.5397, 0.1865, 0.9183], ["Al", 0.062, 0.42, 0.787], ["Al", 0.9221, 0.0827, 0.8019], ["Ge", 0.5929, 0.0769, 0.7647], ["Ge", 0.4163, 0.0405, 0.9364], ["O", 0.1466, 0.3554, 0.9637], ["N", 0.5781, 0.1739, 0.7926], ["Ge", 0.0228, 0.3907, 0.8955], ["O", 0.6295, 0.7916, 0.9621], ["Al", 0.2082, 0.822, 0.6917], ["Al", 0.6973, 0.3492, 0.886], ["Ge", 0.4029, 0.1175, 0.7143], ["Al", 0.9256, 0.814, 0.6591], ["O", 0.7985, 0.5159, 0.8626], ["O", 0.8206, 0.0841, 0.7729], ["O", 0.0127, 0.9636, 0.6336], ["O", 0.5987, 0.4209, 0.9063], ["Al", 0.8393, 0.5075, 0.7618], ["O", 0.9744, 0.0532, 0.9631], ["O", 0.0263, 0.7719, 0.6834], ["Al", 0.251, 0.4897, 0.9394], ["Al", 0.4274, 0.8323, 0.8099], ["O", 0.0292, 0.0069, 0.7862], ["O", 0.0543, 0.5493, 0.8086], ["O", 0.1771, 0.556, 0.9137], ["Al", 0.5712, 0.757, 0.8897], ["Ge", 0.6804, 0.1404, 0.6559], ["O", 0.9908, 0.8952, 0.73], ["O", 0.432, 0.0119, 0.7398], ["N", 0.8767, 0.4226, 0.9073], ["Al", 0.4843, 0.8035, 0.9468], ["O", 0.1796, 0.7861, 0.7275], ["N", 0.4751, 0.9532, 0.9598], ["O", 0.1204, 0.2775, 0.6305], ["O", 0.3957, 0.1731, 0.9599], ["N", 0.9702, 0.6975, 0.7657], ["Al", 0.9403, 0.8536, 0.7663], ["Al", 0.3797, 0.5753, 0.758], ["O", 0.3439, 0.6433, 0.9611], ["O", 0.8075, 0.8433, 0.6777], ["O", 0.226, 0.4594, 0.775], ["O", 0.8371, 0.5262, 0.7237], ["Al", 0.3923, 0.3292, 0.7378], ["O", 0.4966, 0.6223, 0.7851], ["O", 0.3212, 0.6591, 0.8282], ["Al", 0.9991, 0.2013, 0.9467], ["N", 0.1512, 0.6976, 0.8676], ["O", 0.4428, 0.7816, 0.9099], ["N", 0.3326, 0.0049, 0.684], ["O", 0.5474, 0.4866, 0.962], ["O", 0.5088, 0.5062, 0.6324], ["Ge", 0.6625, 0.8486, 0.6664], ["N", 0.1187, 0.1456, 0.683], ["Al", 0.1487, 0.5656, 0.8415], ["O", 0.7127, 0.9026, 0.8782], ["O", 0.691, 0.3526, 0.9612], ["Ge", 0.9894, 0.7057, 0.9456], ["Al", 0.3487, 0.0168, 0.6465], ["Al", 0.224, 0.8693, 0.847], ["Al", 0.6905, 0.3921, 0.7024], ["Al", 0.3368, 0.8295, 0.7502], ["N", 0.0419, 0.5141, 0.6315], ["O", 0.1358, 0.8328, 0.9632], ["O", 0.5068, 0.691, 0.6787], ["N", 0.8245, 0.1928, 0.6324], ["O", 0.4659, 0.6014, 0.8707], ["N", 0.053, 0.2608, 0.9109], ["N", 0.5266, 0.298, 0.7222], ["O", 0.9255, 0.3861, 0.7629], ["Al", 0.2406, 0.3207, 0.7978], ["Al", 0.9911, 0.3408, 0.6443], ["O", 0.2161, 0.1676, 0.8225], ["N", 0.0337, 0.2157, 0.7297], ["N", 0.682, 0.2193, 0.8605], ["O", 0.7108, 0.164, 0.7354], ["O", 0.6753, 0.5155, 0.6805], ["Al", 0.6834, 0.4895, 0.8329], ["Al", 0.8441, 0.2429, 0.8484], ["O", 0.2533, 0.6954, 0.6805], ["O", 0.4009, 0.9576, 0.8339], ["N", 0.6964, 0.4836, 0.7868], ["O", 0.1576, 0.9659, 0.8637], ["O", 0.23, 0.8364, 0.6321], ["Al", 0.1419, 0.137, 0.6462], ["Al", 0.407, 0.5618, 0.6522], ["Al", 0.3538, 0.6141, 0.7021], ["O", 0.3374, 0.6392, 0.6297], ["O", 0.806, 0.0993, 0.8283], ["Al", 0.5427, 0.329, 0.9404], ["O", 0.1794, 0.0891, 0.9169], ["N", 0.521, 0.3093, 0.8318], ["O", 0.6606, 0.3676, 0.6282], ["O", 0.2757, 0.4626, 0.6787], ["Al", 0.2149, 0.25, 0.905], ["O", 0.3437, 0.3145, 0.8784], ["O", 0.5104, 0.8986, 0.7742], ["Al", 0.0809, 0.9877, 0.8241], ["Al", 0.0935, 0.7164, 0.7926], ["Ge", 0.6699, 0.508, 0.6452], ["O", 0.9922, 0.344, 0.6808], ["Al", 0.1386, 0.9356, 0.9005], ["O", 0.8634, 0.2359, 0.9597], ["Al", 0.8452, 0.3766, 0.9451], ["Ge", 0.6652, 0.64, 0.7912], ["N", 0.0204, 0.3941, 0.8577], ["N", 0.9964, 0.7471, 0.9096], ["Al", 0.4774, 0.4828, 0.8957], ["N", 0.6528, 0.6346, 0.8292], ["O", 0.3436, 0.4315, 0.8258], ["O", 0.6033, 0.6554, 0.9145], ["O", 0.571, 0.8257, 0.8269]]}, "definitions": "The barrier for holes is the channel's valence edge less the insulator's, and that for electrons is the insulator's conduction edge less the channel's. By our own rule, the glass's valence edge passes over one filled level for every 20 anions, which in oxides usually puts it 0.2 to 0.7 eV under the highest, and with nitrogen can put it further. Its conduction edge passes over up to as many empty levels that are spread over fewer than ten atoms.", "run_times": ["r²SCAN and HSE06 on the channel's crystal (4 atoms): 11 s on 16 vCPUs (Intel Xeon).", "melt, quench and vibrations of the glass with PET-MAD, 6 runs (125 atoms): 2,098 to 2,444 s each on 4 vCPUs (AMD EPYC).", "r²SCAN relaxation of the glass in the DFT code, 6 runs (125 atoms): 81 to 798 s each on 16 vCPUs (AMD EPYC, Intel Xeon).", "levels of the glass in the DFT code, once with HSE06 and twice with dielectric-dependent PBE0, 6 runs (125 atoms): 201 to 594 s each on 16 vCPUs (AMD EPYC, Intel Xeon).", "melt and quench of the insulator on the channel with PET-MAD, 10 runs (311 atoms): 897 to 3,128 s each on 16 vCPUs (AMD EPYC, Intel Xeon).", "r²SCAN relaxation of the stack in the DFT code, 10 runs (401 atoms): 257 to 1,066 s each on 16 vCPUs (AMD EPYC, Intel Xeon)."]}